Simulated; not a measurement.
{"molecule": "YH(OiPr)2", "what": "How hydridodiisopropoxoyttrium ionises, takes up an electron and breaks into ions, in the gas", "formula": "C6H15O2Y", "ligands": {"OiPr": "isopropoxo"}, "about": "Each species is calculated as one molecule in vacuum, in its lowest form found. Molecules are chosen to fill series, and some have never been made.", "series": ["The ions of MH(OiPr)2, in the gas", "The ions of Y(OiPr)2X, in the gas", "The ions of YHX2, in the gas", "Ions by the loss of H from MH(OiPr)2, in the gas", "Ions by the loss of X from Y(OiPr)2X, in the gas", "Ions by the loss of H from YHX2, in the gas", "Ions by the loss of OiPr from MH(OiPr)2, in the gas", "Ions by the loss of OiPr from Y(OiPr)2X, in the gas", "Ions by the loss of X from YHX2, in the gas"], "method": {"program": "PySCF 2.15.1, with density fitting. Our own code converges most of its orbitals, by direct minimisation, moves the atoms, and does some of its sums in a faster order.", "structures": "Relaxed in ωB97X-D3(BJ) and def2-TZVP (def2-SVP on C and H past 12 atoms), with core potentials beyond Kr, and with diffuse s and p functions for an anion. Differences of its forces gave the harmonic vibrations. Hirshfeld's charges and spins rest on spherical, spin-restricted Hartree–Fock atoms in their ground configurations, with fractional fillings.", "search": "A neutral's shapes, conformers and spins were searched with the learned potential OrbMol-v2, and then with DFT. Each ion was relaxed in its likely spins, first in def2-SVP, from the neutral's structure, from forms that the potential proposed and, with up to 8 atoms, from stretched and bent ones. It's the lowest form that any start reached, even if its bonds changed. Other isomers weren't searched for, and may lie lower.", "energies": "Differences of single points on those structures, with all electrons and scalar relativity (X2C), in x2c-TZVPPall with diffuse s, p and d functions (on H, x2c-TZVPall with a diffuse s). Each electronic state is the lowest found in ωB97X-D3(BJ), and the other methods start from it. Open shells are unrestricted, and so is a singlet where that was found to lower it. The main method is ωB97M-V, whose VV10 term is added after convergence, and B2GP-PLYP is a double hybrid. Each species has the spin that is lowest in ωB97M-V, unless all three other functionals put another lower. PBE0, and r²SCAN more so, tend to spread a hole or an extra electron too widely, which makes such ions too stable. An anion counts only if it holds its electron, in ωB97M-V and at its own structure, since the energy of one that doesn't depends on the basis.", "shared_terms": "Every method's value includes the same spin–orbit shift, from two-component X2C with Boettger's screening, in a split-valence basis, with 30% exact and 70% non-collinear Slater exchange, whose spin part is scaled where a transition metal's spin would otherwise change. In tests that scaling itself lowered a state by up to 0.14 eV (2% of an ionisation energy), and which states had it isn't recorded. The shift can also miss much of a degenerate level's lowering, which matters most in small radicals of heavy metals. Adiabatic values and thresholds are for 0 K, with the same unscaled zero-point energies. Vertical ones have none. An affinity is positive where the anion lies below the neutral.", "neutrals_whose_search_was_refined_in_PBE0-D3(BJ)_in_dft": ["YH(OiPr)2", "Y(OiPr)2", "OiPr"]}, "checks_against_measurements": ["On 24 measured vertical ionisation energies of transition metals' compounds (d⁰ and d¹⁰ halides and oxides, metallocenes and two carbonyls), ωB97M-V is off by a mean of 0.22 eV (2.3%), which passes the limit of 5% that was set beforehand, as do its trends. It had no case like this one, so this counts as unchecked.", "On 23 measured adiabatic ionisation energies of transition metals' compounds (small oxides, carbonyls, Cp compounds and three monofluorides), ωB97M-V is off by a mean of 0.22 eV (2.9%), which passes the limit of 5% that was set beforehand, as do its trends. It had no case like this one, so this counts as unchecked.", "On 36 measured adiabatic electron affinities of transition metals' compounds (mostly oxides and carbonyls, with only two halides), ωB97M-V is off by a mean of 0.20 eV (9.8%), which passes the limit of 12% that was set beforehand, as do its trends. It had no case like this one, so this counts as unchecked.", "On 14 measured vertical detachment energies (two thirds of them of metal halides' closed-shell anions), ωB97M-V is off by a mean of 0.13 eV (2.7%), but that is too few to judge. It gave no value for 1 more. Its mean signed error is -2.0%, and its largest is 0.22 eV. Its differences between related molecules are 17% off, and 5 of the 5 that are clearly not zero have the right sign. The other methods' mean errors are PBE0-D3(BJ) 11.1% on 14, r²SCAN-D4 15.0% on 14, B2GP-PLYP-D3(BJ) 5.4% on 14, CCSD(T) 1.2% on 14.", "On 16 measured thresholds of dissociative ionisation (of halomethanes, three hydrides and three carbonyls), ωB97M-V is off by a mean of 0.25 eV (2.1%), which passes the limit of 3% that was set beforehand, as do its trends. It had no case like this one, so this counts as unchecked.", "Vertical affinities and the other thresholds have no check of their own."], "check_of_the_search": "120 of these molecules, of up to 25 atoms, were drawn at random and calculated again from other starts, with twice the search. Of 63 main-group ones, 59 kept their ionisation energies and adiabatic affinity within 0.05 eV (about 0.5% of an ionisation energy), and in 1 a value changed by over 0.2 eV or only one search found the ion. Of 57 with a transition metal, 54 kept their ionisation energies and adiabatic affinity within 0.05 eV (about 0.5% of an ionisation energy), and in none a value changed by over 0.2 eV or only one search found the ion.", "check_in_a_second_code": "Psi4 1.11 repeated ωB97M-V's single points for 56 small molecules drawn at random, from its own first guess and with no search for the electronic state. Of 99 adiabatic ionisation energies and affinities, 88 agree within 0.02 eV (about 0.2% of an ionisation energy, or 1% of an affinity), and 9 differ by over 0.1 eV. In 8 of those Psi4's total energies are the higher, as they would be if it stopped in a higher state. The median difference is 0.3 meV. ", "ionisation": {"vertical_ionisation_energy": {"eV": {"ωB97M-V": 8.9, "PBE0-D3(BJ)": 8.4, "r²SCAN-D4": 8.05, "B2GP-PLYP-D3(BJ)": 8.61}, "agreement": "They agree on its sign, and span 0.85 eV (10% of ωB97M-V's).", "of_which_eV": {"spin–orbit": 0.0}}, "adiabatic_ionisation_energy": {"the_ion_is": "rearranged", "eV": {"ωB97M-V": 7.17, "PBE0-D3(BJ)": 6.96, "r²SCAN-D4": 6.99, "B2GP-PLYP-D3(BJ)": 7.03}, "agreement": "They agree on its sign, and span 0.21 eV (3% of ωB97M-V's).", "of_which_eV": {"zero-point": 0.23, "spin–orbit": 0.0}}, "the_ion's_relaxation_from_the_neutral's_structure_in_ωB97M-V_eV": -1.95, "the_orbital_that_is_emptied_in_ωB97M-V": {"percent_on": {"H 1s": 65, "O 2p": 13, "Y 5s": 10, "Y 4d": 5, "beyond the free atoms' filled and partly filled shells": 4}, "rms_radius_Å": 1.8, "without_that_electron_it_is_a": "doublet"}, "notes": ["YH(OiPr)2⁺ has 1 new O–H contact at a bonding distance (0.97 Å).", "A spectrum is unlikely to show the adiabatic value, since that form is so unlike the neutral, and a barrier may lie between them.", "In the search's def2-SVP, the lowest form with the neutral's bonds is a doublet 1.3 eV higher, which may not be a minimum."]}, "attachment": {"vertical_electron_affinity": {"eV": {"ωB97M-V": 0.18, "PBE0-D3(BJ)": 0.4, "r²SCAN-D4": 0.49, "B2GP-PLYP-D3(BJ)": 0.28}, "agreement": "They agree on its sign, and span 0.31 eV (172% of ωB97M-V's).", "of_which_eV": {"spin–orbit": 0.0}}, "adiabatic_electron_affinity": {"eV": {"ωB97M-V": 0.46, "PBE0-D3(BJ)": 0.65, "r²SCAN-D4": 0.71, "B2GP-PLYP-D3(BJ)": 0.57}, "agreement": "They agree on its sign, and span 0.25 eV (54% of ωB97M-V's).", "of_which_eV": {"zero-point": 0.03, "spin–orbit": 0.0}}, "anion's_vertical_detachment_energy": {"eV": {"ωB97M-V": 0.63, "PBE0-D3(BJ)": 0.79, "r²SCAN-D4": 0.8, "B2GP-PLYP-D3(BJ)": 0.73}, "agreement": "They agree on its sign, and span 0.17 eV (27% of ωB97M-V's).", "of_which_eV": {"spin–orbit": 0.0}}, "the_ion's_relaxation_from_the_neutral's_structure_in_ωB97M-V_eV": -0.25, "the_extra_electron's_orbital_in_the_relaxed_anion_in_ωB97M-V": {"percent_on": {"Y 5s": 37, "Y 4d": 20, "H 1s": 4, "beyond the free atoms' filled and partly filled shells": 36}, "rms_radius_Å": 2.7, "without_that_electron_it_is_a": "singlet"}}, "breaking": {"a_threshold_is": "The least energy that an electron has to bring, for two parts at rest in their lowest forms. An ion can appear later than that, since no barrier or rate of breaking is calculated, and attachment happens only at the molecule's resonances, which aren't calculated either. A negative threshold means that the step gives out energy. To break a bond into neutrals or an ion pair, an electron usually has to excite the molecule first, which can take several eV more than the energy given. Only the breaks that are listed were calculated, and another, such as one within a ligand or the loss of H2 or HX, may need less.", "breaks": [{"parts": [{"species": "Y(OiPr)2", "name": "diisopropoxoyttrium", "spins": {"Y(OiPr)2": "doublet", "Y(OiPr)2⁺": "singlet", "Y(OiPr)2⁻": "singlet"}, "in_ωB97M-V_eV": {"adiabatic ionisation energy": 5.28, "adiabatic electron affinity": 0.82}}, {"species": "H", "name": "hydrogen atom", "spins": {"H": "doublet", "H⁺": "singlet", "H⁻": "singlet"}, "in_ωB97M-V_eV": {"adiabatic ionisation energy": 13.45, "adiabatic electron affinity": 0.76}}], "thresholds": [{"bond dissociation energy at 0 K": "YH(OiPr)2 → Y(OiPr)2 + H", "eV": {"ωB97M-V": 3.03, "PBE0-D3(BJ)": 2.74, "r²SCAN-D4": 2.78, "B2GP-PLYP-D3(BJ)": 2.79}, "agreement": "They agree on its sign, and span 0.29 eV (10% of ωB97M-V's).", "of_which_eV": {"zero-point": -0.11, "spin–orbit": 0.0}}, {"dissociative ionisation": "e⁻ + YH(OiPr)2 → Y(OiPr)2⁺ + H + 2 e⁻", "eV": {"ωB97M-V": 8.31, "PBE0-D3(BJ)": 8.07, "r²SCAN-D4": 8.07, "B2GP-PLYP-D3(BJ)": 8.13}, "agreement": "They agree on its sign, and span 0.24 eV (3% of ωB97M-V's).", "of_which_eV": {"zero-point": -0.08, "spin–orbit": 0.0}, "dissociation_energy_of_YH(OiPr)2⁺_into_these_in_ωB97M-V_eV": 1.14}, {"dissociative ionisation": "e⁻ + YH(OiPr)2 → Y(OiPr)2 + H⁺ + 2 e⁻", "eV": {"ωB97M-V": 16.48, "PBE0-D3(BJ)": 16.37, "r²SCAN-D4": 16.39, "B2GP-PLYP-D3(BJ)": 16.37}, "agreement": "They agree on its sign, and span 0.11 eV (1% of ωB97M-V's).", "of_which_eV": {"zero-point": -0.11, "spin–orbit": 0.0}, "dissociation_energy_of_YH(OiPr)2⁺_into_these_in_ωB97M-V_eV": 9.31}, {"dissociative attachment": "e⁻ + YH(OiPr)2 → Y(OiPr)2⁻ + H", "eV": {"ωB97M-V": 2.21, "PBE0-D3(BJ)": 2.03, "r²SCAN-D4": 2.14, "B2GP-PLYP-D3(BJ)": 2.03}, "agreement": "They agree on its sign, and span 0.18 eV (8% of ωB97M-V's).", "of_which_eV": {"zero-point": -0.15, "spin–orbit": 0.0}, "dissociation_energy_of_YH(OiPr)2⁻_into_these_in_ωB97M-V_eV": 2.67}, {"dissociative attachment": "e⁻ + YH(OiPr)2 → Y(OiPr)2 + H⁻", "eV": {"ωB97M-V": 2.27, "PBE0-D3(BJ)": 2.15, "r²SCAN-D4": 2.1, "B2GP-PLYP-D3(BJ)": 2.28}, "agreement": "They agree on its sign, and span 0.18 eV (8% of ωB97M-V's).", "of_which_eV": {"zero-point": -0.11, "spin–orbit": 0.0}, "dissociation_energy_of_YH(OiPr)2⁻_into_these_in_ωB97M-V_eV": 2.72}, {"ion pair": "e⁻ + YH(OiPr)2 → Y(OiPr)2⁺ + H⁻ + e⁻", "eV": {"ωB97M-V": 7.55, "PBE0-D3(BJ)": 7.48, "r²SCAN-D4": 7.4, "B2GP-PLYP-D3(BJ)": 7.62}, "agreement": "They agree on its sign, and span 0.22 eV (3% of ωB97M-V's).", "of_which_eV": {"zero-point": -0.08, "spin–orbit": 0.0}}]}, {"parts": [{"species": "YH(OiPr)", "name": "hydrido(isopropoxo)yttrium", "spins": {"YH(OiPr)": "doublet", "YH(OiPr)⁺": "singlet", "YH(OiPr)⁻": "singlet"}, "in_ωB97M-V_eV": {"adiabatic ionisation energy": 5.59, "adiabatic electron affinity": 0.79}}, {"species": "OiPr", "name": "isopropoxyl radical", "spins": {"OiPr": "doublet", "OiPr⁺": "singlet", "OiPr⁻": "singlet"}, "in_ωB97M-V_eV": {"adiabatic ionisation energy, to OiPr⁺ (rearranged)": 5.56, "adiabatic electron affinity": 1.72}, "notes": ["OiPr⁺ has 1 stretched or broken C–H bond (1.89 Å) and 1 new O–H contact at a bonding distance (0.98 Å).", "In the search's def2-SVP, the lowest form with the neutral's bonds is a triplet 4.2 eV higher, which may not be a minimum."]}], "thresholds": [{"bond dissociation energy at 0 K": "YH(OiPr)2 → YH(OiPr) + OiPr", "eV": {"ωB97M-V": 5.04, "PBE0-D3(BJ)": 4.77, "r²SCAN-D4": 4.76, "B2GP-PLYP-D3(BJ)": 5.05}, "agreement": "They agree on its sign, and span 0.29 eV (6% of ωB97M-V's).", "of_which_eV": {"zero-point": -0.09, "spin–orbit": 0.0}}, {"dissociative ionisation": "e⁻ + YH(OiPr)2 → YH(OiPr)⁺ + OiPr + 2 e⁻", "eV": {"ωB97M-V": 10.63, "PBE0-D3(BJ)": 10.41, "r²SCAN-D4": 10.38, "B2GP-PLYP-D3(BJ)": 10.68}, "agreement": "They agree on its sign, and span 0.30 eV (3% of ωB97M-V's).", "of_which_eV": {"zero-point": -0.06, "spin–orbit": 0.0}, "dissociation_energy_of_YH(OiPr)2⁺_into_these_in_ωB97M-V_eV": 3.45}, {"dissociative ionisation": "e⁻ + YH(OiPr)2 → YH(OiPr) + OiPr⁺ (rearranged) + 2 e⁻", "eV": {"ωB97M-V": 10.6, "PBE0-D3(BJ)": 10.42, "r²SCAN-D4": 10.44, "B2GP-PLYP-D3(BJ)": 10.64}, "agreement": "They agree on its sign, and span 0.22 eV (2% of ωB97M-V's).", "of_which_eV": {"zero-point": -0.04, "spin–orbit": 0.0}, "dissociation_energy_of_YH(OiPr)2⁺_into_these_in_ωB97M-V_eV": 3.43}, {"dissociative attachment": "e⁻ + YH(OiPr)2 → YH(OiPr)⁻ + OiPr", "eV": {"ωB97M-V": 4.25, "PBE0-D3(BJ)": 4.06, "r²SCAN-D4": 4.12, "B2GP-PLYP-D3(BJ)": 4.29}, "agreement": "They agree on its sign, and span 0.23 eV (5% of ωB97M-V's).", "of_which_eV": {"zero-point": -0.12, "spin–orbit": 0.0}, "dissociation_energy_of_YH(OiPr)2⁻_into_these_in_ωB97M-V_eV": 4.71}, {"dissociative attachment": "e⁻ + YH(OiPr)2 → YH(OiPr) + OiPr⁻", "eV": {"ωB97M-V": 3.31, "PBE0-D3(BJ)": 3.14, "r²SCAN-D4": 3.09, "B2GP-PLYP-D3(BJ)": 3.27}, "agreement": "They agree on its sign, and span 0.22 eV (7% of ωB97M-V's).", "of_which_eV": {"zero-point": -0.14, "spin–orbit": 0.0}, "dissociation_energy_of_YH(OiPr)2⁻_into_these_in_ωB97M-V_eV": 3.77}, {"ion pair": "e⁻ + YH(OiPr)2 → YH(OiPr)⁺ + OiPr⁻ + e⁻", "eV": {"ωB97M-V": 8.9, "PBE0-D3(BJ)": 8.78, "r²SCAN-D4": 8.71, "B2GP-PLYP-D3(BJ)": 8.9}, "agreement": "They agree on its sign, and span 0.19 eV (2% of ωB97M-V's).", "of_which_eV": {"zero-point": -0.11, "spin–orbit": 0.0}}]}], "notes": ["In ωB97M-V the lowest dissociative ionisation here is e⁻ + YH(OiPr)2 → Y(OiPr)2⁺ + H + 2 e⁻, at 8.31 eV. It's the lowest in the other methods too.", "In ωB97M-V the lowest dissociative attachment here is e⁻ + YH(OiPr)2 → Y(OiPr)2⁻ + H, at 2.21 eV. Another is lower in r²SCAN-D4."]}, "structures": [{"species": "YH(OiPr)2", "spin": "singlet", "in_ωB97X-D3(BJ)": {"parts": [{"part": "Y", "count": 1, "Hirshfeld_charge_e": 0.86}, {"part": "H", "count": 1, "distances_Å": {"Y–H": 2.042}, "Hirshfeld_charge_e": -0.28}, {"part": "OiPr", "count": 2, "distances_Å": {"Y–O": 2.018}, "Hirshfeld_charge_e": -0.29}], "angles_degrees": {"H–Y–O": [120], "O–Y–O": [121]}, "zero_point_energy_eV": 5.454, "atoms_Å": "Y 0.000 0.000 0.000; H -0.027 -0.184 2.034; C 0.228 -1.979 -3.514; C 0.685 -2.533 -2.166; C 2.177 -2.860 -2.159; O 0.391 -1.616 -1.142; H -0.851 -1.755 -3.493; H 0.769 -1.046 -3.743; H 0.414 -2.697 -4.329; H 0.125 -3.468 -1.964; H 2.480 -3.246 -1.174; H 2.764 -1.951 -2.372; H 2.424 -3.617 -2.920; C -0.078 2.546 -3.123; C -0.439 2.923 -1.687; C -1.867 3.451 -1.577; O -0.271 1.814 -0.840; H -0.751 1.752 -3.488; H -0.164 3.411 -3.801; H 0.957 2.169 -3.174; H 0.252 3.722 -1.352; H -2.102 3.704 -0.532; H -2.583 2.683 -1.918; H -2.009 4.352 -2.194"}}, {"species": "YH(OiPr)2⁺", "spin": "doublet", "⟨S²⟩_in_ωB97M-V": 0.75, "starts_relaxed": {"by the learned potential": 34, "by DFT": 4}, "in_ωB97X-D3(BJ)": {"parts": [{"part": "Y", "count": 1, "Hirshfeld_charge_e": 0.78, "Hirshfeld_spin": 0.95}, {"part": "H", "count": 1, "distances_Å": {"Y–H": 2.936}, "Hirshfeld_charge_e": 0.22, "Hirshfeld_spin": 0.01}, {"part": "OiPr", "count": 1, "distances_Å": {"Y–O": 1.928}, "Hirshfeld_charge_e": -0.16, "Hirshfeld_spin": 0.01}, {"part": "OiPr", "count": 1, "distances_Å": {"Y–O": 2.321}, "Hirshfeld_charge_e": 0.16, "Hirshfeld_spin": 0.03}], "angles_degrees": {"H–Y–O": [17, 121], "O–Y–O": [111]}, "zero_point_energy_eV": 5.679, "atoms_Å": "Y 0.000 0.000 0.000; H 0.640 2.821 -0.503; C -0.053 -1.432 -3.863; C -0.327 -2.163 -2.556; C 0.623 -3.327 -2.316; O -0.222 -1.235 -1.465; H -0.767 -0.607 -4.012; H 0.971 -1.025 -3.869; H -0.153 -2.120 -4.716; H -1.367 -2.532 -2.553; H 0.403 -3.820 -1.357; H 1.668 -2.977 -2.304; H 0.520 -4.077 -3.115; C 0.111 2.737 -3.134; C -0.793 2.770 -1.918; C -2.073 1.973 -2.070; O -0.058 2.195 -0.751; H 0.364 1.700 -3.405; H -0.405 3.200 -3.988; H 1.042 3.300 -2.963; H -1.027 3.805 -1.625; H -2.682 2.009 -1.153; H -1.861 0.923 -2.337; H -2.674 2.400 -2.886"}}, {"species": "YH(OiPr)2⁻", "spin": "doublet", "⟨S²⟩_in_ωB97M-V": 0.75, "starts_relaxed": {"by the learned potential": 34, "by DFT": 3}, "in_ωB97X-D3(BJ)": {"parts": [{"part": "Y", "count": 1, "Hirshfeld_charge_e": 0.12, "Hirshfeld_spin": 0.92}, {"part": "H", "count": 1, "distances_Å": {"Y–H": 2.068}, "Hirshfeld_charge_e": -0.31, "Hirshfeld_spin": 0.02}, {"part": "OiPr", "count": 2, "distances_Å": {"Y–O": 2.051}, "Hirshfeld_charge_e": -0.4, "Hirshfeld_spin": 0.02}], "angles_degrees": {"H–Y–O": [107], "O–Y–O": [110]}, "zero_point_energy_eV": 5.421, "atoms_Å": "Y 0.000 0.000 0.000; H 1.634 0.147 1.259; C 0.395 -1.659 -3.752; C 0.778 -2.301 -2.414; C 2.277 -2.614 -2.359; O 0.415 -1.483 -1.355; H -0.684 -1.437 -3.768; H 0.940 -0.709 -3.881; H 0.632 -2.320 -4.604; H 0.230 -3.267 -2.336; H 2.531 -3.072 -1.390; H 2.857 -1.680 -2.452; H 2.581 -3.302 -3.168; C 0.287 2.430 -3.224; C -0.246 2.862 -1.854; C -1.672 3.411 -1.962; O -0.197 1.807 -0.955; H -0.347 1.627 -3.636; H 0.302 3.271 -3.941; H 1.311 2.035 -3.124; H 0.405 3.688 -1.486; H -2.037 3.712 -0.968; H -2.347 2.628 -2.346; H -1.722 4.284 -2.638"}}], "run_times": ["ωB97X-D3(BJ) relaxations of a neutral species, with its vibrations, and its single points in four functionals and with spin–orbit coupling, and its ions at that structure, its Hartree–Fock orbitals and its dipole in small fields, in PySCF (24 atoms): 1,197 s on 16 vCPUs (AMD EPYC).", "search over the ions' shapes, conformers and spins, with the learned potential OrbMol-v2, 4 runs (11 to 24 atoms): 56 to 143 s each on 4 vCPUs (AMD EPYC).", "ωB97X-D3(BJ) relaxations of a cation, with its vibrations, and its single points in four functionals and with spin–orbit coupling, in PySCF (24 atoms): 1,284 s on 16 vCPUs (Intel Xeon).", "ωB97X-D3(BJ) relaxations of an anion, with its vibrations, and its single points in four functionals and with spin–orbit coupling, in PySCF (24 atoms): 1,132 s on 16 vCPUs (AMD EPYC).", "ωB97X-D3(BJ) relaxations of a neutral species, with its vibrations, and its single points in four functionals and with spin–orbit coupling, and its ions at that structure, its Hartree–Fock orbitals and its dipole in small fields, in PySCF, 2 runs (13 to 23 atoms): 863 to 2,650 s each on 8 vCPUs (AMD EPYC).", "ωB97X-D3(BJ) relaxations of a cation, with its vibrations, and its single points in four functionals and with spin–orbit coupling, in PySCF, 2 runs (13 to 23 atoms): 310 to 1,356 s each on 8 vCPUs (AMD EPYC).", "ωB97X-D3(BJ) relaxations of an anion, with its vibrations, and its single points in four functionals and with spin–orbit coupling, in PySCF, 2 runs (13 to 23 atoms): 646 to 2,110 s each on 8 vCPUs (AMD EPYC).", "ωB97X-D3(BJ) relaxations of a neutral species, with its vibrations, and its single points in four functionals and with spin–orbit coupling, and its ions at that structure, its Hartree–Fock orbitals and its dipole in small fields, in PySCF, 2 runs (1 to 11 atoms): 6 to 657 s each on 4 vCPUs (AMD EPYC).", "ωB97X-D3(BJ) relaxations of a cation, with its vibrations, and its single points in four functionals and with spin–orbit coupling, in PySCF, 2 runs (1 to 11 atoms): 4 to 291 s each on 4 vCPUs (AMD EPYC).", "ωB97X-D3(BJ) relaxations of an anion, with its vibrations, and its single points in four functionals and with spin–orbit coupling, in PySCF, 2 runs (1 to 11 atoms): 4 to 451 s each on 4 vCPUs (AMD EPYC).", "search over shapes, conformers and spins, with the learned potential OrbMol-v2 (13 atoms): 36 s on 4 vCPUs (AMD EPYC)."]}